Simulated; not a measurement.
{"fragment": "Cu(acac)2", "formula": "CuC10H14O4", "covered_by": "CH3CH(CH2)CH3*, 3 in the cell, or 1.6 a nm²", "abbreviations": {"CH3CH(CH2)CH3": "isobutyl, C4H9", "acac": "acetylacetonate, C5H7O2"}, "face": "θ-CuAl₂(001)", "about": "Part of a network of reactions for the thermal atomic layer deposition of CuAl2 on itself. The slab was cut from the crystal at rev-vdW-DF2's lattice (a = 6.044, c = 4.870 Å), and is 7.1 Å thick, with its lowest 55% of atoms held and Al outermost. In rev-vdW-DF2 it had the lowest surface energy of 29 endings of 9 low-index faces that aren't polar, each in its smallest cell, at chemical potentials midway between those of the film's equilibria with its two neighbouring solids. In rev-vdW-DF2's tests of this slab with Cl, CO and an adatom, a finer k-mesh than the energies' moved an energy of adsorption by up to 0.07 eV (5.8%), a wider cell (where the site was the same) by 0.02 eV (1.8%), and more held layers by 0.10 eV (8.0%), where the percentages are of those energies' mean size. The film is taken to be this form of the crystal, though it may grow in another, or be amorphous.", "method": "Plane-wave PAW DFT in our DFT code. rev-vdW-DF2 made the structures and vibrations, from starts that learned potentials proposed, and r²SCAN+rVV10, optB88-vdW and RPBE are single points on those structures. optB88-vdW is close kin to rev-vdW-DF2, so their agreement shows little. RPBE has no dispersion, so it binds large fragments too weakly, to the slab and to each other. A star marks what is adsorbed. Energies are electronic, with no zero-point energy unless they say so. PET-MAD ran with D3 dispersion. The slab is Al80Cu30, with its lowest 60 atoms held, in a cell of 1.83 nm² by 25 Å, with a dipole correction. Its k-mesh is 2×2 shifted for structures and 3×3 for energies, which are extrapolated from a Gaussian smearing of 0.2 eV. Each energy had a search for lower electronic states. rev-vdW-DF2's also tested for a magnet, and the other methods have spin only where it found one. In a bond or a structure the slab's atoms are marked (s) and the layer's (l), and z is from the slab's highest atom under the layer alone. Atoms count as bonded within 1.22 times the sum of their covalent radii plus 0.1 Å, and hollows of different stacking aren't told apart. Wavenumbers are with the slab held still, so by the reduced mass the stretch of a bond to one of its atoms is too low, by up to about half where that atom is much the lighter. The layer is held still too, so the stretch of a heavy atom's bond to one of its light atoms can be several times too low. The layer's copies are spectators, and whatever the equation names is added to them. Every structure has that same count, which stay whole on the slab but are arranged anew, and its energy is taken against the layer alone, as its own search arranged it, which needn't be the lowest way. What is added can squeeze the spectators into the rest of a small cell, which can cost more than on a wide face at this coverage. Only a metal atom that is added, bare or in a complex, may bond to spectators, and not if one of its ligands is their like. Any other bond to one counts as another species, and so as another step. Whether such a layer would form, or last at a process's temperature, isn't tested here.", "the_layer_alone_in_rev-vdW-DF2": {"copies_by_their_bonds": {"C to 1 Al": 3}}, "known_errors": ["Against 9 binding energies of H, O and small molecules on Ru, Rh and Ir, derived from measurements, the mean absolute error was 0.33 eV (29% of the mean size) in rev-vdW-DF2, 0.49 (43%) in r²SCAN+rVV10, 0.33 (29%) in optB88-vdW and 0.29 (25%) in RPBE. In rev-vdW-DF2, all of them were too strong. RPBE's error is mostly that of NH₃ and two alkanes, which it binds too weakly or not at all. In rev-vdW-DF2, 7 differences between them of over 0.2 eV (0.61 on average) were 25% off, and 100% had the right sign. So rev-vdW-DF2 missed our pass mark (0.2 eV and 25%, with differences under 50% off and 85% right in sign). Trends between faces are barely tested. No measured case had a halogen, a precursor or a large ligand, or was on Mo or a compound.", "In all 26 whole reactions that were checked against tabulated enthalpies (of metal halides, carbonyls and RuO₄), all four methods put the way from the gaseous precursor to the film too far uphill, by a mean 1.6 to 1.9 eV a molecule (47% to 57% of the mean size). Their spread doesn't show this error, and how it's shared among the steps is unknown.", "That check is of clean faces. Among spectators only two values were checked, water's binding among O on Ru and CO's barrier to burning among O on Rh (with 0.44 of a layer, against the measured 0.5), and the mean absolute error was 0.18 eV (20% of the mean size) in rev-vdW-DF2, 0.33 (37%) in r²SCAN+rVV10, 0.18 (21%) in optB88-vdW and 0.27 (30%) in RPBE. These are too few for a pass.", "A lower arrangement may exist. A fragment that is no step's reactant has seldom had such a start.", "Of 161 random states and tops on covered faces, a search twice as long from another seed found one lower by over 0.1 eV for 29 (18%), by 1.12 eV at most, and only a higher one for 25. It found one for 1 of the 2 that had none.", "In 14 random cases with no spin in the narrower cells, VASP's r²SCAN+rVV10 gave the saddles' heights over their two ends within 0.008 eV of this program's on average (1.0% of their mean size), and 0.04 eV at worst."], "search": "The learned potential PET-MAD relaxed 56 starts, and then 48 changes to the lowest. The starts brought the free molecule down onto the layer or into a hole in it, or took its poses from the clean face, so a lower form may lie behind a barrier. One more had DFT's state on the clean face, held while the spectators settled. Some were set aside, as it broke up (16 starts). Another learned potential relaxed the lowest again. DFT relaxed 6 of the proposed structures.", "reaction": "Cu(acac)2(g) → Cu(acac)2*", "its_energy_eV": {"covered": {"rev-vdW-DF2": -4.93, "r²SCAN+rVV10": -5.02, "optB88-vdW": -5.4, "RPBE": -2.08, "range": "3.32 eV, 76% of their mean size (0.47 eV without RPBE)", "signs": "agree"}}, "entrance": "PET-MAD pressed the molecule through the layer onto the slab and lifted it off in several ways, and DFT relaxed only the highest point of the lowest one or two, with the height of its centre held and springs that keep its bonds from stretching far, which can raise it. A point whose layer then moved by over 0.8 Å is passed over, so the easiest way in may be lower. It lay 5.7 Å from the slab, and at -0.22 eV against the free molecule in rev-vdW-DF2. So no clear barrier over the gas was seen, but the potential may hide one further in. The layer moved by up to 0.5 Å in that relaxation, so a point further in may lie higher.", "in_rev-vdW-DF2": {"bonded": "Cu to 4 Al and 1 Cu; O to 1 Al (×3); C to 1 Al; O to 2 Al", "bonds_to_the_slab_Å": {"Cu1–Cu(s)": [2.32], "Cu1–Al(s)": [2.49, 2.57, 2.76, 2.78], "O7–Al(s)": [1.84], "C10–Al(s)": [2.09], "O15–Al(s)": [1.88, 1.89], "O21–Al(s)": [1.84], "O29–Al(s)": [1.88]}, "own_bonds_Å": {"C2–C6": 1.5, "Cu1–O7": 2.03, "C6–O7": 1.39, "C6–C8": 1.34, "C8–C10": 1.48, "C10–C11": 1.53, "C10–O15": 1.5, "C16–C20": 1.49, "C20–O21": 1.3, "C20–C22": 1.4, "C22–C24": 1.4, "C24–C25": 1.5, "C24–O29": 1.31}, "bader_charge_e": -3.64, "bader_charges_e": {"Cu1": -0.1, "C2": 0.04, "C6": 0.46, "O7": -1.32, "C8": -0.04, "C10": -0.16, "C11": 0.01, "O15": -1.42, "C16": 0.01, "C20": 0.7, "O21": -1.36, "C22": -0.03, "C24": 0.67, "C25": 0.02, "O29": -1.33}, "work_function_eV": {"the_layer_alone": 4.08, "with_it": 3.58}, "to_the_nearest_spectators_Å": ["H19–H(l) 2.51", "H23–H(l) 2.53", "O15–H(l) 2.68"], "structure_Å": "Cu1 0.00 0.00 0.78; C2 -0.33 1.01 3.82; H3 0.05 1.75 4.53; H4 -1.00 0.31 4.35; H5 0.52 0.41 3.46; C6 -1.05 1.67 2.69; O7 -1.59 0.76 1.79; C8 -1.14 3.00 2.53; H9 -0.64 3.62 3.28; C10 -1.92 3.75 1.52; C11 -2.70 4.85 2.24; H12 -3.29 5.47 1.55; H13 -3.39 4.41 2.99; H14 -2.00 5.52 2.77; O15 -2.91 2.84 0.86; C16 -1.68 -3.77 2.97; H17 -1.35 -4.33 3.85; H18 -1.94 -4.48 2.16; H19 -2.60 -3.21 3.20; C20 -0.64 -2.82 2.46; O21 -0.96 -2.12 1.42; C22 0.60 -2.69 3.11; H23 0.73 -3.25 4.03; C24 1.69 -1.93 2.69; C25 2.95 -1.84 3.50; H26 3.80 -2.19 2.89; H27 3.16 -0.78 3.74; H28 2.89 -2.43 4.42; O29 1.72 -1.25 1.56; Cu(s) -0.23 -0.16 -1.52; Al(s) -2.46 1.12 0.22; Al(s) 1.36 1.66 -0.50; Al(s) -1.62 -2.00 -0.29; Al(s) 1.70 -1.61 -0.29; Al(s) -0.92 4.47 -0.16; Al(s) -4.14 3.51 -0.39; H(l) -4.78 -3.78 2.10; H(l) 2.02 -5.41 3.74; H(l) -5.23 2.24 2.07"}, "notes": ["So that value says nothing of the layer's effect, and isn't given."], "doubts": ["Some of these results are doubtful; see the notes after them."], "notes_on_the_results": {"doubts": ["Cu(acac)2*, with the layer, moves an atom of the slab by about 0.93 Å, so it doesn't simply lie on the face as that was cut.", "In rev-vdW-DF2 2 of 6 starts of Cu(acac)2* didn't stay as they were. The lowest of those became Cu(acac)* + acac*, 0.31 eV above the given state, which may be short-lived.", "On PET-MAD 16 of 56 starts of Cu(acac)2* broke up, so it may split where it reaches the slab, as most of those starts put it in a ready hole in the layer. Its state is only the lowest that stayed whole."]}, "run_times": ["a search for a fragment's layers with the learned potential PET-MAD (266 atoms): 10,090 s on 16 vCPUs (AMD EPYC).", "anneals by molecular dynamics, and relaxations with a learned potential, and not DFT (149 atoms): 92 s on one shared H100.", "relaxations with a learned potential, and not DFT, 2 runs (149 to 178 atoms): 2 s each on one shared H100.", "rev-vdW-DF2 relaxation of a slab in our DFT code, 11 runs (149 to 178 atoms): 176 to 1,552 s each on 16 vCPUs (AMD EPYC, Intel Xeon).", "rev-vdW-DF2 single point on a slab in our DFT code, with a search for lower electronic states, 7 runs (149 to 178 atoms): 40 to 726 s each on 16 vCPUs (AMD EPYC, Intel Xeon).", "a search for a fragment's poses with the learned potential PET-MAD (139 atoms): 1,261 s on 16 vCPUs (AMD EPYC).", "a search for a fragment's poses among spectators with the learned potential PET-MAD (178 atoms): 3,508 s on 16 vCPUs (Intel Xeon).", "a search for spectators' places around a held fragment with the learned potential PET-MAD (178 atoms): 359 s on 16 vCPUs (AMD EPYC).", "r²SCAN+rVV10 single point on a slab in our DFT code, with a search for lower electronic states, 4 runs (149 to 178 atoms): 231 to 395 s each on 16 vCPUs (AMD EPYC, Intel Xeon).", "optB88-vdW single point on a slab in our DFT code, with a search for lower electronic states, 4 runs (149 to 178 atoms): 133 to 354 s each on 16 vCPUs (AMD EPYC, Intel Xeon).", "RPBE single point on a slab in our DFT code, with a search for lower electronic states, 4 runs (149 to 178 atoms): 55 to 190 s each on 16 vCPUs (AMD EPYC, Intel Xeon).", "rev-vdW-DF2 force constants of an adsorbate by finite differences in our DFT code, 5 runs (178 atoms): 865 to 1,951 s each on 16 vCPUs (AMD EPYC, Intel Xeon).", "rev-vdW-DF2 relaxation with a molecule's height held in our DFT code, with the learned potential PET-MAD choosing the steps, 2 runs (178 atoms): 472 to 781 s each on 16 vCPUs (AMD EPYC).", "rev-vdW-DF2 single point on a slab in our DFT code, with a search for lower electronic states, 2 runs (149 to 178 atoms): 501 to 505 s each on 32 vCPUs (AMD EPYC).", "r²SCAN+rVV10 single point on a slab in our DFT code, with a search for lower electronic states (178 atoms): 310 s on 32 vCPUs (AMD EPYC).", "optB88-vdW single point on a slab in our DFT code, with a search for lower electronic states (178 atoms): 582 s on 32 vCPUs (Intel Xeon).", "RPBE single point on a slab in our DFT code, with a search for lower electronic states (178 atoms): 305 s on 32 vCPUs (AMD EPYC).", "a run of our DFT code that needed more memory (149 atoms): 1,511 s on 16 vCPUs (Intel Xeon)."]}